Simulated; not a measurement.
{"formula": "Ca2Pd6Sb", "space_group": "C2/m", "property": "Bader charges", "method": {"name": "r²SCAN, with Bader's analysis of the density", "program": "our DFT code", "known_error": "In our tests on over 100 crystals, our DFT code's and VASP's mean charges of an element differed by 0.01 e in the median, and by about 0.3 e at most, in perchlorates, where our DFT code's match a calculation with all the electrons."}, "notes": ["A Bader charge is not an oxidation state: in a salt it's usually smaller, and in an alloy it also counts how the atoms share the space.", "Our own script averages the atoms' charges, and gives any maximum of the density on a bond between two like atoms of a non-metal or metalloid to those atoms.", "Electrons between the atoms, as in an electride, count as an atom's unless the density has a maximum there.", "The values leave out spin–orbit coupling."], "structure": {"cell": {"a": 9.91, "b": 5.695, "c": 6.275, "beta": 104.43}, "sites": [["Ca", "4i", 0.3586, 0, 0.1642], ["Pd", "4i", 0.1202, 0, 0.6817], ["Pd", "8j", 0.1391, 0.2614, 0.3203], ["Sb", "2a", 0, 0, 0]], "relaxed_in": "r²SCAN", "starting_structure": "a calculated one from the Alexandria database"}, "values": {"mean_charges_e": {"Ca": 1.42, "Pd": -0.52, "Sb": 0.31}, "mean_basin_volumes_Å3": {"Ca": 13.5, "Pd": 20.6, "Sb": 20.7}}, "ground_state": {"method": "r²SCAN", "program": "our DFT code", "energy_above_hull_meV_per_atom": 31, "magnetic_order": "none"}, "run_times": {"this_property": ["Our DFT code, r²SCAN single point with Bader charges (9 atoms, 540 k-points): 19 s on 16 vCPUs (AMD EPYC)."]}}